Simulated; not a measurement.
{"formula": "Rb2AgF6", "space_group": "C2/m", "property": "magnetic ground state among collinear orders", "method": {"name": "r²SCAN", "program": "dft", "known_error": "On insulators without a U in our tests, it told rightly whether a magnet has a net moment or is an antiferromagnet in 124 of 135, missed measured ordered moments by 0.4 μB on average, and gave an order to 9 of 22 that really have none. Its competing phases and elements may have used any of our builds. Put on one zero, their energies agreed within 0.13 meV per atom in nine of ten, but about one magnetic run in fifty ended in another state."}, "notes": ["The moments are spins alone, and a site's is that within a sphere whose radius is about 0.4 of its atom's shortest bond.", "A label such as F1 counts that element's sites, in the structure's order."], "caution": "Some of these results are doubtful; see the notes after them.", "values": {"magnetic_order": "antiferromagnetic", "kind_of_order_is_decided_in_this_method": true, "net_moment_μB_per_formula_unit": 0.0, "site_moments_μB": {"Ag": [0.37, -0.37], "F1": [0.24, -0.24]}, "list_of_orders": [{"order": "the ground state's order (spins opposed in none of the Ag–Ag pairs at 4.80 Å, none at 5.85 Å and all at 6.03 Å)", "energy_meV_per_magnetic_atom": -1.6}, {"order": "spins opposed in all of the Ag–Ag pairs at 4.80 Å, none at 5.85 Å and all at 6.03 Å", "energy_meV_per_magnetic_atom": -1.6}, {"order": "spins opposed in none of the Ag–Ag pairs at 4.80 Å, all at 5.85 Å and half at 6.03 Å", "energy_meV_per_magnetic_atom": -0.9}, {"order": "spins opposed in all of the Ag–Ag pairs at 4.80 Å, all at 5.85 Å and half at 6.03 Å", "energy_meV_per_magnetic_atom": -0.9}, {"order": "parallel spins", "energy_meV_per_magnetic_atom": 0}]}, "structure": {"cell": {"a": 10.555, "b": 5.853, "c": 4.801, "beta": 90.04}, "sites": [["Rb", "4i", 0.3285, 0, 0.7148], ["Ag", "2a", 0, 0, 0], ["F", "4i", 0.1721, 0, 0.2212], ["F", "8j", 0.0737, 0.2379, 0.7748]], "relaxed_in": "r²SCAN", "starting_structure": "a calculated one from the Alexandria database"}, "ground_state": {"method": "r²SCAN", "program": "dft", "energy_above_hull_meV_per_atom": 0}, "notes_on_the_results": {"notes": ["By their coarse meshes of k-points, the list's energies can be several meV off.", "Spins are parallel out to 5.85 Å, and opposed in all of the Ag–Ag pairs at 6.03 Å and in none at 7.57 Å. The spins form alternating (100) layers, 5.3 Å apart.", "This is the lowest state found from seven collinear starts. The list's distances and energies, per Ag, are from rougher runs with fewer k-points, on the structure relaxed from parallel spins. With the full k-points, and relaxed only where that promised a gain, this state lies 1.6 meV per Ag below parallel spins. Relaxing this order promised next to no gain, so its structure is the one to which the parallel start relaxed. The list leaves out further states, from 0.0 up.", "Without a U, the gap in r²SCAN of a compound with moments on an open d shell can be several times too narrow."]}}